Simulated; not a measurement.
{"formula": "YMgFe", "space_group": "Cmcm", "property": "relaxed structure and formation energy", "method": {"name": "r²SCAN", "program": "dft", "known_error": "On magnetic metals in our tests, it missed measured formation enthalpies by 0.08 eV per atom and volumes by 2% on average. Its competing phases and elements may have used any of our builds. Put on one zero, their energies agreed within 0.13 meV per atom in nine of ten, but about one magnetic run in fifty ended in another state."}, "notes": ["A learned potential took the relaxation's first steps, and DFT finished it. No distortion of lower symmetry was looked for, except any that an order of spins or orbitals brings, so the crystal may be unstable against one.", "The hull is built from a list of measured and predicted phases of these elements, in the same method. Most of those were relaxed by a learned potential and then loosely by DFT, which in a few left the potential's cell as it was.", "In our tests the cohesive energies of 22 transition metals missed by 0.4 eV per atom on average, and a compound carries its elements' errors in proportion.", "The states at the Fermi level are averaged over about 0.1 eV.", "The formation energy is relative to hcp Y (ferromagnetic in r²SCAN, unlike the real metal; the moments lower that metal by about 40 meV per Y atom), hcp Mg and ferromagnetic bcc Fe.", "Our list of phases has no other structure of this formula, so none was compared.", "r²SCAN puts the magnetic metals Cr, Fe and Co too low in energy beside many of their compounds, so one that has been made can seem unstable, most of all where that element is among its competing phases. In our tests, the formation energies of CoSb, Co₂P, Zr₂Co, HfCo₂, FeGe, FeSi and Cr₃Si lay about 0.1 to 0.2 eV per atom above measured ones, but those of Pt's alloys with Cr or Fe (CrPt₃, FePt, FePt₃ and Fe₃Pt) lay about as far below.", "r²SCAN can give a metal moments that are too large, or that the real one lacks, and can choose the wrong order."], "values": {"formation_energy_eV_per_atom": 0.039, "energy_above_hull_meV_per_atom": 114, "cohesive_energy_eV_per_atom": 3.46, "band_gap_eV": 0.0, "states_at_fermi_level_per_eV_per_atom": 0.61, "unenhanced_sommerfeld_coefficient_mJ_per_K2_per_mol_of_atoms": 1.43, "density_g_per_cm3": 4.17, "volume_Å3_per_atom": 22.46, "magnetic_order": "antiferromagnetic", "kind_of_order_is_decided_in_this_method": true, "net_moment_μB_per_formula_unit": 0.0, "dimensions_of_bonding": 3, "is_polar": false, "nearest_neighbours_Å": {"Fe–Fe": 2.41, "Y–Fe": 2.92, "Mg–Fe": 2.97}, "neighbours": {"Y": "6 Fe (4 at 2.92 and 2 at 2.96 Å) and 5 Mg (4 at 3.40 and 1 at 3.64 Å)", "Mg": "1 Fe at 2.97 Å, 4 Mg at 3.21 Å and 5 Y (4 at 3.40 and 1 at 3.64 Å)", "Fe": "2 Fe at 2.41 Å (114° apart), 6 Y (4 at 2.92 and 2 at 2.96 Å) and 1 Mg at 2.97 Å"}, "shortest_distances_of_other_pairs_Å": {"Y–Y": 3.76}, "lowest_mixture_of_other_formulas": [{"formula": "YMg", "space_group": "Pm-3m", "share_of_atoms": 0.667, "formation_energy_eV_per_atom": -0.112, "structure_is_from": "the Materials Project"}, {"formula": "Fe", "share_of_atoms": 0.333}], "energy_above_that_mixture_meV_per_atom": 114}, "structure": {"cell": {"a": 3.756, "b": 17.789, "c": 4.033}, "sites": [["Y", "4c", 0, 0.0915, 0.25], ["Mg", "4c", 0, 0.296, 0.25], ["Fe", "4c", 0, 0.4631, 0.25]], "relaxed_in": "r²SCAN", "before_relaxation": {"source": "a calculated one from the Alexandria database", "space_group": "Cmcm", "cell": {"a": 4.07, "b": 17.17, "c": 3.73}, "sites": [["Y", "4c", 0, 0.0895, 0.25], ["Mg", "4c", 0, 0.2982, 0.25], ["Fe", "4c", 0, 0.4658, 0.25]]}}, "run_times": {"relaxation_and_ground_state": ["The learned potential PET-OMat, first guess at the structure, which DFT may not use (6 atoms): 9 s on 4 vCPUs (AMD EPYC).", "r²SCAN single point, 8 runs (6 atoms): from 10 s (64 k-points, spin-polarised) to 31 s (640 k-points, spin-polarised) on 4 vCPUs (AMD EPYC), summing to 2.5 min.", "r²SCAN single point, 10 runs (12 atoms, spin-polarised): from 8 s to 26 s (both of those: 192 k-points, light settings) on 16 vCPUs (AMD EPYC), summing to 2.4 min.", "r²SCAN relaxation, 4 runs (spin-polarised): from 12 s (6 atoms, 320 k-points, 4 steps) to 23 s (12 atoms, 160 k-points, 7 steps) on 16 vCPUs (AMD EPYC), summing to 73 s.", "r²SCAN relaxation, 2 runs (6 atoms): 15 s (270 k-points, 5 steps) and 26 s (320 k-points, 9 steps) on 4 vCPUs (AMD EPYC).", "r²SCAN single point with band energies (12 atoms, 320 k-points, bands at 184 k-points, spin-polarised): 24 s on 16 vCPUs (AMD EPYC).", "Together these used 77 vCPU-minutes."]}}